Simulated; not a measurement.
{"material": "amorphous Si₂₈Sb₁₄Ge₁₂Se₄₆", "nominal_atomic_percent": {"Ge": 12.0, "Sb": 14.0, "Se": 46.0, "Si": 28.0}, "how_its_cells_were_made": "A learned potential (a NEP) cooled 6 melts of about 100 atoms (starting temperature 1200 K) at 0.7 K/ps, under 0.3 GPa, and another, PET-MAD, annealed them. VASP, in r²SCAN+rVV10 without spin, then relaxed each glass's atoms and volume at 0 K. The melts were cooled under a load, which was chosen to bring six trial glasses near their measured densities. So fast a quench leaves more disorder than a real glass has, and the composition may really crystallise or unmix.", "cell": "Number 3 of 6. One cell's values scatter about the glass's.", "atoms_in_the_cell": {"Ge": 12, "Sb": 14, "Se": 46, "Si": 28}, "structure": {"method": "A learned potential's quench, last relaxed in r²SCAN+rVV10 by our DFT code.", "cubic_cell_side_angstrom": 14.129, "positions_angstrom": {"Ge": [[13.1, 7.29, 1.68], [0.37, 1.54, 3.56], [0.62, 12.58, 6.77], [2.18, 0.08, 7.8], [4.51, 4.12, 7.63], [5.37, 2.12, 0.51], [5.9, 4.55, 14.1], [12.19, 7.06, 12.61], [4.07, 11.24, 6.97], [3.91, 9.18, 3.66], [0.17, 9.4, 2.07], [2.87, 7.23, 6.87]], "Sb": [[10.8, 7.96, 0.54], [5.79, 0.55, 12.19], [1.53, 5.74, 10.17], [3.55, 7.75, 9.37], [13.3, 5.75, 3.88], [0.74, 5.8, 0.36], [6.27, 1.56, 3.09], [13.25, 8.64, 9.15], [0.74, 7.6, 12.27], [3.61, 0.44, 3.45], [4.2, 11.8, 4.36], [3.6, 1.63, 6.1], [0.64, 12.91, 4.18], [1.96, 5.97, 3.06]], "Se": [[12.61, 3.71, 2.32], [9.88, 10.13, 7.7], [3.04, 2.81, 0.9], [7.73, 9.9, 2.95], [13.07, 8.36, 6.53], [1.47, 9.97, 9.36], [4.06, 12.32, 0.82], [7.37, 9.26, 10.35], [8.85, 4.09, 10.55], [9.37, 13.09, 1.87], [9.06, 2.84, 1.58], [13.98, 12.96, 11.46], [11.34, 1.29, 10.23], [0.9, 1.55, 9.2], [0.21, 2.53, 12.6], [9.45, 6.14, 7.52], [10.69, 7.42, 10.71], [2.23, 4.98, 6.81], [11.38, 10.59, 3.93], [8.22, 12.42, 5.3], [1.35, 10.21, 0.14], [11.15, 13.76, 6.68], [5.67, 0.41, 7.15], [4.21, 2.89, 9.76], [3.18, 0.36, 12.11], [7.38, 11.15, 13.33], [4.02, 9.77, 12.13], [5.96, 5.23, 2.33], [5.77, 9.59, 7.08], [5.79, 6.04, 8.95], [12.47, 0.02, 3.58], [7.36, 3.43, 7.1], [4.42, 5.77, 12.63], [9.61, 5.79, 3.35], [8.02, 5.71, 13.72], [0.86, 13.76, 0.78], [12.43, 4.66, 9.11], [6.59, 6.67, 5.18], [11.44, 10.42, 0.01], [11.65, 4.7, 12.84], [10.66, 11.34, 10.88], [13.95, 2.46, 5.81], [10.1, 2.34, 4.98], [7.8, 12.91, 9.25], [4.69, 8.56, 1.47], [11.67, 0.26, 13.98]], "Si": [[8.16, 5.0, 1.74], [3.27, 4.19, 11.39], [10.86, 5.13, 10.78], [4.83, 8.05, 5.66], [9.32, 11.48, 3.51], [12.49, 10.99, 1.94], [13.29, 0.16, 9.71], [1.63, 8.5, 3.72], [1.14, 8.64, 6.0], [6.04, 10.74, 11.52], [6.68, 11.82, 3.7], [4.34, 13.15, 8.41], [8.81, 10.88, 9.59], [9.26, 3.96, 8.29], [12.86, 13.28, 1.48], [12.73, 12.78, 8.01], [11.88, 1.83, 6.39], [6.16, 12.91, 14.13], [2.51, 2.43, 12.82], [10.5, 3.66, 3.15], [5.74, 12.73, 10.29], [11.31, 2.78, 8.45], [13.79, 0.39, 13.13], [7.22, 5.75, 7.18], [3.64, 10.17, 0.23], [7.1, 13.46, 2.07], [11.73, 10.8, 8.92], [1.78, 10.55, 7.15]]}}, "density": {"method": "The volume that VASP's r²SCAN+rVV10 gave after the learned potential's quench.", "known_error": "It was about 4% under the measured density in 32 chalcogenide glasses and films.", "g_per_cm3": 4.12}, "thermal_conductivity": {"method": "Calculated by the harmonic theory of Allen and Feldman, in r²SCAN+rVV10 without spin, by our plane-wave PAW DFT code. That relaxed the cell's atoms again at its volume, to 0.003 eV/Å, and found its force constants by perturbation theory, at 300 eV and Γ. They were interpolated to 4×4×4 wavevectors. The long-ranged forces of the Born charges are left out in this cell, and the levels there are smeared by 0.05 eV. A mode's diffusivity sums its couplings to the others by the heat flux, and we gave that sum's delta function a Gaussian's standard deviation of 0.48 meV, which is four spacings of the lower half of the modes. The modes have Bose–Einstein statistics, and the structure is frozen at every temperature. Anharmonicity, the long free paths of sound waves, any electrons' heat and a film's interfaces are left out.", "known_error": "It usually reads low, and it failed its check on changes. For about 35 chalcogenide glasses and films at room temperature, it gave a median of about 0.75 of the measured value, and 0.6 to 1.15 for eight in ten. Most bulk selenides read about 0.7, as did Ge₂Sb₂Te₅, the best-measured film, while one laboratory's films and two Te-rich glasses mostly read high. It followed the changes among bulk Ge–Ga–Se glasses, but among like tellurides it did worse than assuming none. Other temperatures are unchecked, and many such glasses soften or crystallise below 600 K.", "at_300_k_w_per_m_k": 0.169, "along_x_y_and_z_at_300_k_w_per_m_k": [0.183, 0.135, 0.188], "by_temperature_w_per_m_k": {"100 K": 0.149, "150 K": 0.16, "200 K": 0.165, "250 K": 0.167, "300 K": 0.169, "400 K": 0.17, "500 K": 0.171, "600 K": 0.172}, "notes_on_the_results": {"cautions": ["Its response to a field was very uneven, or off by over 10% by the program's estimate, so it was run again without the field."]}}, "run_times": ["r²SCAN+rVV10 relaxation, perturbation theory with a field and Allen–Feldman sums in our DFT code (100 atoms): 937 s on 16 vCPUs (AMD EPYC).", "r²SCAN+rVV10 relaxation, perturbation theory and Allen–Feldman sums in our DFT code (100 atoms): 645 s on 16 vCPUs (AMD EPYC)."]}